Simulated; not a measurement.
{"formula": "Na3Ca3GaP4", "space_group": "P6_3mc", "property": "Pockels effect", "method": {"name": "r²SCAN perturbation theory for χ⁽²⁾, the Raman tensors, the Born charges and the vibrations at Γ, in a clamped cell at 0 K and at low optical frequency", "program": "The DFT code, with our own scripts for combining those by Veithen, Gonze and Ghosez's formula", "known_error": "In our tests on three crystals whose gaps in r²SCAN are under 1.5 eV, CdSe's r was 0.9 times the measured one, GaAs's 1.4 times, and CuCl's had the wrong sign."}, "notes": ["r is in Voigt's notation, with x along a and z along c. Symmetry gives the entries that aren't listed, and all change sign in the inverted crystal.", "Each largest value is over all polarisations of the light and directions of the field. The field's sense, which isn't given, is the one that makes r positive, and its parts' signs follow that.", "A field E changes the refractive index n by −n³rE/2.", "The remaining notes are on the crystal's structure and ground state.", "The gap in r²SCAN is typically 20 to 30% too narrow, by our tests."], "values": {"largest_r_pm_per_V": 2.58, "largest_n3r_pm_per_V": 45.2, "largest_n3r_over_the_permittivity_along_the_field_pm_per_V": 2.84, "of_the_largest_r": {"light_polarised": "at θ = 90° from z, at any φ", "field": "along c", "electrons_part_pm_per_V": 1.41, "ions_part_pm_per_V": 1.17, "clamped_permittivity_along_the_field": 15.9, "vibrations_that_give_most": [{"frequency_cm-1": 116, "part_pm_per_V": 0.9, "kinetic_energy": "65% on Na and 26% on Ga"}, {"frequency_cm-1": 150, "part_pm_per_V": 0.39, "kinetic_energy": "53% on Ca, 23% on Ga and 21% on Na"}, {"frequency_cm-1": 157, "part_pm_per_V": -0.19, "kinetic_energy": "57% on Na and 41% on Ca"}]}, "of_the_largest_n3r": {"light_polarised": "along c", "field": "along c", "refractive_index": 2.673, "r_pm_per_V": 2.37, "electrons_part_pm_per_V": 1.89, "ions_part_pm_per_V": 0.48, "vibrations_that_give_most": [{"frequency_cm-1": 287, "part_pm_per_V": -0.86, "kinetic_energy": "88% on P"}, {"frequency_cm-1": 116, "part_pm_per_V": 0.84, "kinetic_energy": "65% on Na and 26% on Ga"}]}, "r_pm_per_V": {"r13": 2.58, "r33": -2.37, "r51": 1.98}, "electrons_parts_pm_per_V": {"r13": 1.41, "r33": -1.89, "r51": 1.28}, "ions_parts_pm_per_V": {"r13": 1.17, "r33": -0.48, "r51": 0.7}, "refractive_indices_for_light_polarised": {"across c": 2.546, "along c": 2.673}}, "structure": {"cell": {"a": 9.15, "c": 7.017}, "sites": [["Na", "6c", 0.1364, 0.8636, 0], ["Ca", "6c", 0.4757, 0.5243, 0.3272], ["Ga", "2b", "1/3", "2/3", 0.7064], ["P", "2b", "1/3", "2/3", 0.0551], ["P", "6c", 0.1913, 0.8087, 0.5998]], "relaxed_in": "r²SCAN", "starting_structure": "a measured one from the Crystallography Open Database"}, "ground_state": {"method": "r²SCAN", "program": "dft", "energy_above_hull_meV_per_atom": 0, "magnetic_order": "none"}, "notes_on_the_results": {"notes": ["The electrons' response keeps r²SCAN's own gap, which is about 1.1 eV on its k-mesh, though a mesh can miss the band edges. The cell is clamped, as above its acoustic resonances, so the part that a piezoelectric strain adds is left out.", "The ratio of n³r to the clamped permittivity along the field is largest for about the same light and field as n³r. That permittivity is 15.9."]}, "run_times": {"this_property": ["r²SCAN DFPT Raman tensors and χ⁽²⁾ with their ground state (22 atoms, 36 k-points, 175-point k-mesh for the density and further k-points of its own for the field's response): 5.3 min on 16 vCPUs (AMD EPYC).", "r²SCAN DFPT Γ-point phonons, permittivity and Born charges with their ground state (22 atoms, 80 k-points, further k-points of its own for the field's response): 2.2 min on 16 vCPUs (AMD EPYC).", "Together these used 2.0 vCPU-hours."]}}